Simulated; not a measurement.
{"formula": "La5IrIn", "space_group": "P4/mmm", "property": "orbital make-up of the electronic states", "method": {"name": "r²SCAN, with Löwdin's projections of the states", "program": "our DFT code", "known_error": "In our tests on 61 crystals, our DFT code and VASP agreed within 0.05 eV on a centre and 1 point on a share nine times in ten, but another choice of orbitals often changes a share by 10 to 60% of itself, and typically moves a centre by 0.1 eV, or by 0.3 for an early metal's d and 0.7 for a metal's p."}, "notes": ["Our DFT code projects the states on free atoms' orbitals, made orthogonal by Löwdin's method, and our own script averages over energy, so counts and shares are approximate.", "A shell's centre is the mean energy of the middle 80% of its filled states, over all its element's atoms, and its marks are the means around their 10% and 90% points. Its count includes its share of the bonds, so a formally empty shell has one too.", "Energies are from the Fermi level, and states are counted down to −12 eV, or −17 for La 5d, In 5s and In 5p. A shell may have gaps between its marks, so its centre is a mean and needn't be a level. Weight in a distant band can pull a mark far out, and the centre too.", "Densities of states are of both spins, and are converged to about 5%, except beside narrow peaks and in dips. Those at the Fermi level are averaged over about 0.1 eV, so beside a steep edge they take in its tail.", "The rest of the states lies in shells that aren't named, such as most elements' outer s, or in no orbital, as between the atoms. Most metals' empty p shells aren't projected on, so their neighbours' counts and shares take in part of that weight.", "The d shell of La is wide enough to take in part of the neighbours' states, so its weight in the filled states and at the Fermi level can be too high.", "The f shell of La is empty in the free atom, so its count is mixed in from other states, and its weight in the filled states and at the Fermi level depends much on the projection.", "These states are calculated without spin–orbit coupling, which would split In 5p and Ir 5d."], "caution": "The crystal's structure or ground state is in some doubt; see the notes after the results.", "values": {"filled_shells": {"La 5d": {"electrons_per_atom": 2.2, "centre_eV": -1.5, "lower_mark_eV": -3.8, "upper_mark_eV": -0.2}, "La 4f": {"electrons_per_atom": 0.2, "centre_eV": -1.32, "lower_mark_eV": -3.2, "upper_mark_eV": -0.1}, "Ir 5d": {"electrons_per_atom": 7.9, "centre_eV": -2.79, "lower_mark_eV": -3.1, "upper_mark_eV": -2.0}, "In 5s": {"electrons_per_atom": 1.2, "centre_eV": -5.26, "lower_mark_eV": -5.6, "upper_mark_eV": -4.6}, "In 5p": {"electrons_per_atom": 2.2, "centre_eV": -1.25, "lower_mark_eV": -2.0, "upper_mark_eV": -0.5}}, "states_at_the_fermi_level_per_eV_per_atom": 1.1, "mean_states_per_eV_per_atom_in_ranges_from_the_fermi_level": {"−1.5 to 0 eV": 1.0, "−0.3 to 0 eV": 0.99, "0 to 0.3 eV": 1.02, "0 to 1.5 eV": 1.31}, "shares_at_the_fermi_level_percent": {"La 5d": 73, "La 4f": 9, "Ir 5d": 4, "In 5p": 4, "the rest": 9}, "states_at_the_fermi_level_per_eV_per_atom_of_its_element": {"La 5d": 1.12, "La 4f": 0.14, "Ir 5d": 0.34, "In 5s": 0.008, "In 5p": 0.33}}, "structure": {"cell": {"a": 5.106, "c": 8.38}, "sites": [["La", "1a", 0, 0, 0], ["La", "4i", 0, 0.5, 0.3013], ["Ir", "1b", 0, 0, 0.5], ["In", "1c", 0.5, 0.5, 0]], "relaxed_in": "r²SCAN", "starting_structure": "a calculated one from the Alexandria database"}, "ground_state": {"method": "r²SCAN", "program": "our DFT code", "energy_above_hull_meV_per_atom": 65, "magnetic_order": "antiferromagnetic", "kind_of_order_is_decided_in_this_method": false}, "notes_on_the_results": {"notes": ["Within 1.5 eV of the Fermi level the density of states, per eV and atom and averaged over about 0.1 eV, is highest (1.62) at +1.25 eV. Within 1.5 eV of the Fermi level it is lowest (0.81) at −0.45 eV.", "The remaining notes are on the crystal's structure and ground state.", "The magnetic order is undecided, since the lowest states are too close to rank with confidence. DFT often gives a metal weak moments that the real one lacks, so this one's may not be real."]}, "run_times": {"this_property": ["Our DFT code, r²SCAN single point with density of states, 2 runs (14 atoms, 147 k-points, 676-point k-mesh for the density of states, spin-polarised): 89 s to 1.7 min each on 16 vCPUs (AMD EPYC)."]}}